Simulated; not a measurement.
{"formula": "KY(TeO3)2", "space_group": "Pnma", "property": "the gap in a hybrid that is tuned to an exact condition in this crystal", "method": {"name": "an optimally tuned hybrid, starting from the crystal as relaxed in r²SCAN", "program": "Our DFT code; Quantum ESPRESSO 7.5 and the patched development version 8.0dev_s227 for the tuning; Wannier90 4.0.3", "run_in": "an optimally tuned hybrid with spin–orbit coupling", "in_general": "It is a PBE-based variant of Wing et al.'s hybrid (arXiv:2012.03278). Exact exchange has a share 1/ε∞ at long range. At short range it is tuned until removing an electron from a valence Wannier function costs its level's depth. Elements beyond Ni bring spin–orbit coupling. On 16 simple solids' measured cells, ours missed measured gaps by 0.13 eV on average, 0.4 at worst, allowing for omitted zero-point motion. Quantum ESPRESSO gives the energies, Wannier90 the function, pydefect the images' term and our DFT code the bands. Our own scripts find the share and the function's level and spread, and take spin–orbit coupling and off-mesh edges from a simpler hybrid.", "caveats": ["With r²SCAN's permittivity in place of a hybrid's, this version's gaps lay 0.1 eV under the published method's on average in 16 solids, and 0.3 eV under at most."]}, "notes": ["The crystal as relaxed in r²SCAN was calculated, with no atom moved, in a hybrid based on PBE whose share of exact exchange changes smoothly with the distance between electrons, from one value to another, and is half-way at 1.3 Å. That distance, set by a range parameter of 0.2 per bohr, is held fixed. Quantum ESPRESSO and Wannier90 tuned the share, and our DFT code gave the bands.", "The share at short range was tuned on a Wannier function of the topmost isolated valence bands (12 per formula unit), the one whose mean level was highest in a first trial. Its centre is at O, and its spread is 2.76 Å²."], "values": {"band_gap_by_the_optimally_tuned_hybrid_in_eV": 5.23, "excess_of_the_least_direct_gap_over_the_band_gap_by_the_optimally_tuned_hybrid_in_eV": 0, "tuned_share_of_exact_exchange_at_short_range_in_%": 26.3, "spread_of_the_Wannier_function_that_it's_tuned_on_in_Å²": 2.76}, "structure": {"cell": {"a": 13.617, "b": 6.013, "c": 8.601}, "sites": [["K", "4c", 0.1277, 0.25, 0.002], ["Y", "4c", 0.4086, 0.25, 0.7882], ["Te", "4c", 0.1975, 0.25, 0.5055], ["Te", "4c", 0.4205, 0.25, 0.2205], ["O", "4c", 0.3318, 0.25, 0.5534], ["O", "4c", 0.4791, 0.25, 0.0242], ["O", "8d", 0.0099, 0.5135, 0.8065], ["O", "8d", 0.2012, 0.0106, 0.368]], "relaxed_in": "r²SCAN", "starting_structure": "a measured one from the Crystallography Open Database"}, "notes_on_the_results": {"notes": ["At long range the share is 30.0%, the inverse of the electronic permittivity, which by perturbation theory in r²SCAN is 3.34, the mean of the principal values 3.23, 3.25 and 3.53.", "In exact theory, taking an electron out of the highest filled level costs just that level's depth. A solid's bands are too spread out to show whether a hybrid obeys this, so it is asked of the function. In a cell of 80 atoms, with 0.53 eV added for the hole's periodic images, taking the electron out cost 0.14 eV more than the depth at a share of 22%, and 0.19 eV less than the depth at a share of 32%. A straight line through those gives the tuned share, 26.3%. An error of a tenth in the images' term would move that by 1.6 points.", "Band gap in the tuned hybrid, with spin–orbit coupling: 5.23 eV, direct, at Γ. Without the coupling the band gap is the same. The change that the coupling makes was found on a coarser k-mesh."]}, "run_times": {"this_calculation": ["Our DFT code, r²SCAN DFPT permittivity and Born charges with their ground state (40 atoms, 18 k-points, further k-points of its own for the field's response): 38 s on 16 vCPUs (AMD EPYC).", "pydefect, image-charge correction: 2 s on 4 vCPUs (Intel Xeon).", "Our DFT code, PBE-based global hybrid single point with band energies, 2 runs (40 atoms): 6.3 min (6 k-points, bands at 6 k-points) and 11 min (8 k-points, bands at 4 k-points) on 16 vCPUs (Intel Xeon).", "Our DFT code, range-separated hybrid single point, 2 runs (40 atoms): 1.9 min (8 k-points) and 2.0 min (6 k-points) on 16 vCPUs (AMD EPYC).", "Our DFT code, r²SCAN+SOC single point with band energies (40 atoms, 12 k-points, with a search for the band edges over many further k-points): 24 s on 16 vCPUs (AMD EPYC).", "Our DFT code, PBE-based global hybrid+SOC single point (40 atoms, 6 k-points): 8.7 min on 32 vCPUs (AMD EPYC)."]}}